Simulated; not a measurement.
{"formula": "C12H19N3O4", "space_group": "Pc", "property": "Bader charges", "method": {"name": "r²SCAN+rVV10, with Bader's analysis of the density", "program": "our DFT code", "known_error": "In our tests on over 100 crystals, our DFT code's and VASP's mean charges of an element differed by 0.01 e in the median, and by about 0.3 e at most, in perchlorates, where our DFT code's match a calculation with all the electrons."}, "notes": ["Sites are numbered by element in the order of the structure's list, and are given only where an element's atoms differ by 0.05 e or more.", "A Bader charge is not an oxidation state: in a salt it's usually smaller, and in an alloy it also counts how the atoms share the space.", "Our own script averages the atoms' charges, and gives any maximum of the density on a bond between two like atoms of a non-metal or metalloid to those atoms.", "The remaining notes are on the crystal's structure and ground state.", "In a crystal of molecules, the gap in r²SCAN+rVV10 was typically 35 to 45% narrower than by G₀W₀ in our tests."], "structure": {"cell": {"a": 4.715, "b": 12.464, "c": 11.231, "beta": 99.24}, "sites": [["C", "2a", 0, 0.0131, 0], ["C", "2a", 0.0724, 0.2266, 0.9379], ["C", "2a", 0.1666, 0.0399, 0.9121], ["C", "2a", 0.1453, 0.4643, 0.6022], ["C", "2a", 0.2055, 0.1474, 0.8827], ["C", "2a", 0.3059, 0.3677, 0.565], ["C", "2a", 0.5303, 0.3196, 0.663], ["C", "2a", 0.5796, 0.2708, 0.165], ["C", "2a", 0.6361, 0.2112, 0.6258], ["C", "2a", 0.7123, 0.3018, 0.2925], ["C", "2a", 0.8705, 0.0922, 0.0577], ["C", "2a", 0.8997, 0.2014, 0.0267], ["H", "2a", 0.0985, 0.3102, 0.9146], ["H", "2a", 0.1461, 0.3069, 0.5301], ["H", "2a", 0.3391, 0.1657, 0.8157], ["H", "2a", 0.4382, 0.3122, 0.746], ["H", "2a", 0.391, 0.3212, 0.137], ["H", "2a", 0.4052, 0.3928, 0.4876], ["H", "2a", 0.461, 0.1529, 0.6095], ["H", "2a", 0.5032, 0.1885, 0.1666], ["H", "2a", 0.5609, 0.2814, 0.3526], ["H", "2a", 0.5868, 0.4609, 0.267], ["H", "2a", 0.7113, 0.375, 0.684], ["H", "2a", 0.8017, 0.1782, 0.6951], ["H", "2a", 0.7467, 0.0696, 0.1271], ["H", "2a", 0.7244, 0.2182, 0.5419], ["H", "2a", 0.8184, 0.359, 0.0538], ["H", "2a", 0.8363, 0.4435, 0.3918], ["H", "2a", 0.9122, 0.2583, 0.3213], ["H", "2a", 0.9384, 0.4409, 0.2555], ["H", "2a", 0.9756, 0.0702, 0.5227], ["O", "2a", 0.2272, 0.4942, 0.2047], ["O", "2a", 0.2465, 0.1372, 0.3733], ["O", "2a", 0.4568, 0.0162, 0.2787], ["O", "2a", 0.9326, 0.4989, 0.5293], ["N", "2a", 0.297, 0.0419, 0.3514], ["N", "2a", 0.7717, 0.4189, 0.302], ["N", "2a", 0.7726, 0.2825, 0.0779]], "relaxed_in": "r²SCAN+rVV10", "starting_structure": "a measured one from the Crystallography Open Database"}, "values": {"mean_charges_e": {"C": 0.27, "H": 0.14, "O": -0.92, "N": -0.75}, "charges_of_unlike_sites_e": {"C1": 0.01, "C2": -0.02, "C3": 0.3, "C4": 1.7, "C5": -0.01, "C6": -0.01, "C7": 0.05, "C8": 0.38, "C9": -0.02, "C10": 0.28, "C11": -0.01, "C12": 0.52, "H1": 0.06, "H2": 0.03, "H3": 0.1, "H4": 0.0, "H5": 0.05, "H6": 0.02, "H7": 0.02, "H8": 0.09, "H9": 0.07, "H10": 0.5, "H11": -0.01, "H12": 0.02, "H13": 0.09, "H14": -0.01, "H15": 0.49, "H16": 0.52, "H17": 0.09, "H18": 0.51, "H19": 0.09, "O1": -1.29, "O2": -0.55, "O3": -0.53, "O4": -1.29, "N1": 0.27, "N2": -1.21, "N3": -1.31}, "mean_basin_volumes_Å3": {"C": 9.1, "H": 5.6, "O": 17.0, "N": 11.7}}, "ground_state": {"method": "r²SCAN+rVV10", "program": "our DFT code", "energy_above_hull_meV_per_atom": 209, "magnetic_order": "none"}, "notes_on_the_results": {"notes": ["The basins leave out 2% of the cell, where the density is under 0.001 electrons per bohr³.", "The remaining notes are on the crystal's structure and ground state.", "Its volume ends 5% smaller than in the measured structure from which it began. The calculation leaves out thermal and zero-point expansion."]}, "run_times": {"this_property": ["Our DFT code, r²SCAN+rVV10 single point with Bader charges (76 atoms, 72 k-points): 32 s on 16 vCPUs (AMD EPYC)."]}}